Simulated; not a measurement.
{"series": "The ions of M(SiH3)(NMe2)3, in the gas", "what_changes": "the central atom, M", "about": "These values are gathered from the members' own records, and the series may have further members that aren't given here. A pair of members is compared in the methods that have both. The methods disagree on it if two put it in opposite orders, each by more than any stated margin, and it's otherwise too close to tell if one is within that margin. Signs are counted likewise. A percentage is null where the mean size is within the margin. Agreement between methods doesn't show that they're right.", "quantities": [{"quantity": "the vertical ionisation energy, in eV", "methods_and_checks": ["Single points in PySCF, in a triple-zeta basis with diffuse functions (quadruple zeta for CCSD(T)), on ωB97X-D3(BJ) structures, with a shared spin–orbit shift and, unless the value is vertical, zero-point energy. A member may never have been made. The check that follows covers only the members that are marked as within it. On 24 measured vertical ionisation energies of transition metals' compounds (d⁰ and d¹⁰ halides and oxides, metallocenes and two carbonyls), ωB97M-V is off by a mean of 0.22 eV (2.3%), which passes the limit of 5% that was set beforehand, as do its trends."], "members": [{"member": "Ti(SiH3)(NMe2)3", "ωB97M-V": 8.01, "PBE0-D3(BJ)": 7.72, "r²SCAN-D4": 7.53, "B2GP-PLYP-D3(BJ)": 7.71}, {"member": "Zr(SiH3)(NMe2)3", "ωB97M-V": 8.01, "PBE0-D3(BJ)": 7.55, "r²SCAN-D4": 7.22, "B2GP-PLYP-D3(BJ)": 7.77}, {"member": "Hf(SiH3)(NMe2)3", "ωB97M-V": 8.22, "PBE0-D3(BJ)": 7.68, "r²SCAN-D4": 7.33, "B2GP-PLYP-D3(BJ)": 8.19}], "agreement": {"margin": 0.05, "all methods": {"on_each_member's_sign": {"agree": 3, "disagree": 0}, "on_each_pair's_order": {"agree": 1, "disagree": 2}}, "PBE0-D3(BJ) against ωB97M-V": {"on_each_member's_sign": {"agree": 3, "disagree": 0}, "on_each_pair's_order": {"agree": 1, "disagree": 0, "too_close_to_tell": 2}, "mean_difference": -0.43, "mean_absolute_difference_as_percent_of_the_mean_size": 5.3, "mean_absolute_difference_in_changes_between_members_as_percent_of_their_mean_size": 119.0}, "r²SCAN-D4 against ωB97M-V": {"on_each_member's_sign": {"agree": 3, "disagree": 0}, "on_each_pair's_order": {"agree": 1, "disagree": 1, "too_close_to_tell": 1}, "mean_difference": -0.72, "mean_absolute_difference_as_percent_of_the_mean_size": 8.9, "mean_absolute_difference_in_changes_between_members_as_percent_of_their_mean_size": 195.2}, "B2GP-PLYP-D3(BJ) against ωB97M-V": {"on_each_member's_sign": {"agree": 3, "disagree": 0}, "on_each_pair's_order": {"agree": 2, "disagree": 0, "too_close_to_tell": 1}, "mean_difference": -0.19, "mean_absolute_difference_as_percent_of_the_mean_size": 2.4, "mean_absolute_difference_in_changes_between_members_as_percent_of_their_mean_size": 128.6}}}, {"quantity": "the adiabatic ionisation energy, in eV", "methods_and_checks": ["Single points in PySCF, in a triple-zeta basis with diffuse functions (quadruple zeta for CCSD(T)), on ωB97X-D3(BJ) structures, with a shared spin–orbit shift and, unless the value is vertical, zero-point energy. A member may never have been made. Each ion has the lowest form that any start reached. Other isomers weren't searched for, and may lie lower. The check that follows covers only the members that are marked as within it. On 23 measured adiabatic ionisation energies of transition metals' compounds (small oxides, carbonyls, Cp compounds and three monofluorides), ωB97M-V is off by a mean of 0.22 eV (2.9%), which passes the limit of 5% that was set beforehand, as do its trends."], "members": [{"member": "Ti(SiH3)(NMe2)3", "note": "Ti(SiH3)(NMe2)3⁺ has 1 new Si–N contact at a bonding distance (1.80 Å). So this value isn't comparable with an intact ion's.", "ωB97M-V": 5.86, "PBE0-D3(BJ)": 5.99, "r²SCAN-D4": 6.14, "B2GP-PLYP-D3(BJ)": 6.12}, {"member": "Zr(SiH3)(NMe2)3", "ωB97M-V": 7.29, "PBE0-D3(BJ)": 7.04, "r²SCAN-D4": 6.93, "B2GP-PLYP-D3(BJ)": 7.1}, {"member": "Hf(SiH3)(NMe2)3", "ωB97M-V": 7.54, "PBE0-D3(BJ)": 7.33, "r²SCAN-D4": 7.26, "B2GP-PLYP-D3(BJ)": 7.4}], "agreement": {"margin": 0.05, "all methods": {"on_each_member's_sign": {"agree": 3, "disagree": 0}, "on_each_pair's_order": {"agree": 3, "disagree": 0}}, "PBE0-D3(BJ) against ωB97M-V": {"on_each_member's_sign": {"agree": 3, "disagree": 0}, "on_each_pair's_order": {"agree": 3, "disagree": 0}, "mean_difference": -0.11, "mean_absolute_difference_as_percent_of_the_mean_size": 2.9, "mean_absolute_difference_in_changes_between_members_as_percent_of_their_mean_size": 22.6}, "r²SCAN-D4 against ωB97M-V": {"on_each_member's_sign": {"agree": 3, "disagree": 0}, "on_each_pair's_order": {"agree": 3, "disagree": 0}, "mean_difference": -0.12, "mean_absolute_difference_as_percent_of_the_mean_size": 4.4, "mean_absolute_difference_in_changes_between_members_as_percent_of_their_mean_size": 38.1}, "B2GP-PLYP-D3(BJ) against ωB97M-V": {"on_each_member's_sign": {"agree": 3, "disagree": 0}, "on_each_pair's_order": {"agree": 3, "disagree": 0}, "mean_difference": -0.0233, "mean_absolute_difference_as_percent_of_the_mean_size": 2.9, "mean_absolute_difference_in_changes_between_members_as_percent_of_their_mean_size": 26.8}}}, {"quantity": "the adiabatic electron affinity, in eV", "methods_and_checks": ["Single points in PySCF, in a triple-zeta basis with diffuse functions (quadruple zeta for CCSD(T)), on ωB97X-D3(BJ) structures, with a shared spin–orbit shift and, unless the value is vertical, zero-point energy. A member may never have been made. Each ion has the lowest form that any start reached. Other isomers weren't searched for, and may lie lower. The check that follows covers only the members that are marked as within it. On 36 measured adiabatic electron affinities of transition metals' compounds (mostly oxides and carbonyls, with only two halides), ωB97M-V is off by a mean of 0.20 eV (9.8%), which passes the limit of 12% that was set beforehand, as do its trends."], "members": [{"member": "Ti(SiH3)(NMe2)3", "ωB97M-V": 0.95, "PBE0-D3(BJ)": 0.81, "r²SCAN-D4": 0.59, "B2GP-PLYP-D3(BJ)": 0.49}, {"member": "Zr(SiH3)(NMe2)3", "ωB97M-V": 0.18, "PBE0-D3(BJ)": 0.15, "r²SCAN-D4": 0.16, "B2GP-PLYP-D3(BJ)": -0.03}, {"member": "Hf(SiH3)(NMe2)3", "note": "In ωB97M-V the anion lies above the neutral and a free electron, so it's at best metastable.", "ωB97M-V": -0.22, "PBE0-D3(BJ)": -0.18, "r²SCAN-D4": -0.14, "B2GP-PLYP-D3(BJ)": -0.35}], "agreement": {"margin": 0.05, "all methods": {"on_each_member's_sign": {"agree": 2, "disagree": 0, "too_close_to_tell": 1}, "on_each_pair's_order": {"agree": 3, "disagree": 0}}, "PBE0-D3(BJ) against ωB97M-V": {"on_each_member's_sign": {"agree": 3, "disagree": 0}, "on_each_pair's_order": {"agree": 3, "disagree": 0}, "mean_difference": -0.0433, "mean_absolute_difference_as_percent_of_the_mean_size": 15.6, "mean_absolute_difference_in_changes_between_members_as_percent_of_their_mean_size": 15.4}, "r²SCAN-D4 against ωB97M-V": {"on_each_member's_sign": {"agree": 3, "disagree": 0}, "on_each_pair's_order": {"agree": 3, "disagree": 0}, "mean_difference": -0.1, "mean_absolute_difference_as_percent_of_the_mean_size": 34.1, "mean_absolute_difference_in_changes_between_members_as_percent_of_their_mean_size": 37.6}, "B2GP-PLYP-D3(BJ) against ωB97M-V": {"on_each_member's_sign": {"agree": 2, "disagree": 0, "too_close_to_tell": 1}, "on_each_pair's_order": {"agree": 3, "disagree": 0}, "mean_difference": -0.267, "mean_absolute_difference_as_percent_of_the_mean_size": 59.3, "mean_absolute_difference_in_changes_between_members_as_percent_of_their_mean_size": 28.2}}}, {"quantity": "the peak of the total cross section for ionisation by electrons, in Å²", "methods_and_checks": ["The binary-encounter-Bethe (BEB) model, on PySCF's Hartree–Fock orbitals with its threshold moved to DFT's ionisation energy, or on G₀W₀'s levels from ωB97X-D3(BJ). Both have core potentials beyond Ne. On 1 measured peak cross section of a transition metal's compound, BEB on Hartree–Fock's levels is off by 0.30 Å² (2.0%), but that is too few to judge."], "members": [{"member": "Ti(SiH3)(NMe2)3", "BEB on Hartree–Fock's levels": 30.8, "BEB on G₀W₀'s levels": 35.6}, {"member": "Zr(SiH3)(NMe2)3", "BEB on Hartree–Fock's levels": 31.7, "BEB on G₀W₀'s levels": 36.6}, {"member": "Hf(SiH3)(NMe2)3", "BEB on Hartree–Fock's levels": 31.5, "BEB on G₀W₀'s levels": 36.2}], "agreement": {"BEB on G₀W₀'s levels against BEB on Hartree–Fock's levels": {"on_each_member's_sign": {"agree": 3, "disagree": 0}, "on_each_pair's_order": {"agree": 3, "disagree": 0}, "mean_difference": 4.8, "mean_absolute_difference_as_percent_of_the_mean_size": 15.3, "mean_absolute_difference_in_changes_between_members_as_percent_of_their_mean_size": 22.2}}}, {"quantity": "the mean static electronic polarisability, in Å³", "methods_and_checks": ["ωB97M-V without its VV10 term, in PySCF, with all electrons in x2c-TZVPPall and diffuse functions. The polarisability is the electronic part alone, from the dipole in small static fields. The check that follows covers only the members that are marked as within it. On 16 measured polarisabilities (of hydrides, halides, three metallocenes and OsO4), ωB97M-V is off by a mean of 0.31 Å³ (3.6%), which passes the limit of 6% that was set beforehand, as do its trends."], "members": [{"member": "Ti(SiH3)(NMe2)3", "ωB97M-V": 27.2}, {"member": "Zr(SiH3)(NMe2)3", "ωB97M-V": 27.8}, {"member": "Hf(SiH3)(NMe2)3", "ωB97M-V": 27.2}]}]}